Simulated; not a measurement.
{"material": "amorphous SiO₂/largely crystalline HfO₂ with an oxide layer of 75% Zr and 25% Al", "family": "dipole layers between amorphous silica and largely crystalline hafnia", "design": {"dopant": "Zr", "codopant": "Al", "share": 25}, "added_cations_1e14_per_cm2": {"Al": 1.81, "Zr": 5.44}, "method": "Learned potentials made this structure. NEP89 quenched the two films, and PET-MAD relaxed them, and then, with every mass set to 25 u, melted the middle of the stack at 5000 K, held it at 3200 K for 4.5 ps, cooled it to 1400 K in 9 ps and then to 100 K, and relaxed it. r²SCAN at 500 eV (PAW, Γ point, dipole correction) then relaxed it for up to 12 steps, towards 0.12 eV/Å. Atoms tagged 0 stayed where the potentials put them, and those tagged 2 moved as one body. The undoped stacks' and crystalline oxides' values were calculated beforehand in the DFT code, with the same PAW files. A threshold shift is the vacuum step of a blank, which is the same stack with a layer of HfO₂, less this stack's.", "check_against_measurements": "This method missed its check: for six elements, differences between mean shifts were 0.32 V off, where 0.25 was allowed and predicting no change gives 0.44. That supports a large change's direction, and not its size. The other quantities are unchecked. Measured with Al alone, in other stacks: +40 mV for each 10¹⁴/cm² (Suarez-Segovia et al., IEEE Electron Device Letters), and +0.12 V for 0.56 nm of its oxide (Zheng et al., IEEE Transactions on Electron Devices, 2022). No measured shift was compared for Zr.", "limits": "There is no silicon channel, gate metal or fixed charge, and the layer was put at the interface by hand. The potentials have no explicit long-range electrostatics. PET-MAD's energies favour large dipoles more than r²SCAN's do, so it probably exaggerates differences between layers. The slab's free faces can set its gap. The melt's height is fixed by an assumed volume for each oxide, which the added thickness mostly repeats.", "note": "This is one small glass. Its step scatters from glass to glass by 0.6 to 1.2 V, depending on the layer, so only the mean of many is a prediction. A state's shares are as the DFT code divides it among the atoms, and another division would give other shares.", "zero_of_the_shifts": "The blank only adds HfO₂ to HfO₂, which should shift nothing, yet its vacuum step lies 0.26 ± 0.05 V from that of the stack with no layer, for an unknown cause. So the zero of these shifts is unsure by about that much, and those from the blank were mostly more negative than the measured ones. This layer's mean shift is negative from the blank and positive from the stack with no layer, so the calculation doesn't show which way it moves a threshold.", "threshold_shift_of_all_cells_V": {"mean": -0.049, "standard_error": 0.066, "cells": 128, "mean_from_the_stack_with_no_layer": 0.216}, "r2SCAN": {"vacuum_step_hafnia_less_silica_eV": -2.265, "slab_gap_eV": 4.165, "highest_filled_state_shares": {"Si": 0.03, "O": 0.96, "Hf": 0.0, "Zr": 0.0, "Al": 0.0}, "lowest_empty_state_shares": {"Si": 0.0, "O": 0.37, "Hf": 0.45, "Zr": 0.18, "Al": 0.0}, "threshold_shift_V": 0.892, "largest_force_left_eV_per_angstrom": 0.078, "dopants": {"Al": {"effective_coordination_number": 3.95, "oxygen_bond_angstrom": 1.762, "share_of_its_oxygens_on_Si": 0.57, "share_of_its_oxygens_on_Hf": 0.29}, "Zr": {"effective_coordination_number": 5.02, "oxygen_bond_angstrom": 2.052, "share_of_its_oxygens_on_Si": 0.5, "share_of_its_oxygens_on_Hf": 0.42}}, "Si_O_Si_bridges": 39, "oxygens_on_one_Si": 18, "O_O_bonds": 0}, "structure_from_the_learned_potentials": {"cell_angstrom": [10.5, 10.5, 29.0], "elements": "Si Si Si O Si O Si O O O O Si Si Si Si O O Si O Si Si O O Si O Si O O Si O O Si O Si O Si Si O Si Si Si O O O O O O O O Si O O O O Si O O O O O O O O O O O O O O O O O O Hf Hf O O O O O O O O O Hf O O O O O O O O Hf O O O Hf O Hf O O Hf O Hf Hf Hf O O O Hf O O Hf Hf O O Hf O O Hf Hf O O O Hf Hf O O Hf Hf O Hf O O O O Hf Hf O O Hf O O O O Zr O Al Zr O O O O O Zr Zr O Al Zr O O O O O Zr O", "tags": "10111100011101110101110110100110100001000111000001010100100100000101011121111211211122212221211122121122112222222211222211212111121121211212122111111111111111111111111", "positions_angstrom": [[3.435, 5.552, 11.264], [4.583, 10.281, 6.149], [5.685, 7.489, 11.138], [8.771, 0.774, 9.801], [9.367, 0.878, 11.304], [8.588, 3.988, 10.002], [7.96, 3.932, 8.535], [3.571, 0.845, 5.391], [2.392, 4.998, 7.653], [3.488, 4.96, 15.993], [6.002, 6.787, 9.719], [4.069, 8.891, 15.048], [2.43, 1.911, 5.908], [1.511, 10.292, 10.42], [4.922, 2.773, 10.596], [2.777, 0.587, 9.718], [4.439, 0.126, 7.752], [2.592, 6.287, 15.958], [9.932, 1.533, 7.407], [8.652, 4.973, 13.617], [7.919, 3.445, 11.341], [4.579, 6.547, 11.886], [4.771, 2.489, 8.93], [1.049, 9.414, 14.724], [6.483, 2.916, 10.909], [3.667, 1.329, 8.554], [3.051, 6.245, 9.829], [2.744, 3.464, 5.48], [8.448, 7.494, 6.706], [7.181, 8.75, 19.828], [0.733, 9.251, 9.429], [3.612, 7.319, 6.436], [2.259, 5.276, 12.333], [7.721, 10.218, 5.968], [0.664, 5.128, 5.787], [2.115, 6.365, 8.485], [6.062, 6.389, 8.175], [7.803, 4.734, 12.281], [2.249, 4.91, 6.028], [8.604, 1.15, 8.261], [9.87, 1.815, 5.804], [4.113, 4.108, 10.925], [9.546, 7.763, 10.737], [7.697, 4.383, 14.776], [9.361, 3.34, 5.466], [0.924, 1.578, 5.339], [7.606, 2.42, 8.076], [9.434, 7.773, 7.984], [8.337, 8.736, 5.666], [10.318, 7.875, 9.325], [4.711, 6.505, 7.314], [4.475, 1.523, 11.525], [7.852, 10.403, 7.58], [7.011, 7.718, 12.035], [9.651, 4.77, 6.21], [9.295, 4.494, 7.782], [0.679, 6.528, 9.159], [6.132, 10.405, 5.622], [3.072, 6.178, 5.38], [7.01, 6.934, 18.01], [4.128, 8.732, 5.85], [7.008, 7.414, 7.4], [8.808, 6.131, 5.876], [6.715, 4.896, 8.164], [2.352, 7.602, 7.446], [8.857, 10.17, 12.23], [8.712, 0.802, 5.224], [0.234, 8.278, 13.867], [2.51, 1.845, 7.535], [0.474, 0.871, 11.062], [8.832, 6.573, 13.911], [1.283, 6.004, 14.999], [8.628, 1.746, 23.702], [3.157, 6.905, 19.636], [8.304, 10.484, 19.603], [4.517, 6.912, 18.145], [1.791, 10.466, 18.364], [8.597, 3.497, 21.748], [1.799, 3.601, 17.972], [8.835, 2.262, 11.968], [0.943, 8.732, 23.776], [4.759, 0.101, 18.322], [7.076, 3.785, 17.848], [1.945, 5.284, 19.779], [4.752, 5.235, 22.232], [8.631, 8.739, 23.712], [8.595, 10.486, 21.756], [4.798, 9.296, 13.665], [5.872, 3.488, 21.936], [3.382, 1.739, 23.714], [8.6, 6.997, 21.747], [4.436, 1.813, 20.148], [0.627, 6.991, 21.947], [3.158, 3.518, 19.678], [9.728, 0.123, 17.953], [9.736, 5.278, 19.969], [3.383, 8.73, 23.702], [7.341, 6.988, 23.328], [1.966, 1.869, 19.891], [10.008, 5.243, 22.233], [7.215, 5.237, 19.93], [9.728, 5.23, 16.476], [7.336, 3.492, 23.328], [3.348, 6.968, 21.754], [8.341, 7.052, 19.581], [3.314, 0.095, 19.693], [10.008, 8.738, 22.245], [3.342, 10.492, 21.757], [3.343, 3.479, 21.748], [3.381, 5.226, 23.708], [10.008, 1.74, 22.24], [0.941, 1.741, 23.771], [0.938, 5.241, 23.766], [7.339, 10.49, 23.336], [5.704, 8.7, 18.189], [9.824, 7.155, 18.044], [0.62, 3.49, 21.95], [2.092, 10.486, 23.346], [6.192, 8.736, 23.76], [0.621, 10.488, 21.962], [8.311, 3.42, 19.679], [5.798, 5.308, 18.494], [6.187, 5.239, 23.758], [4.523, 1.87, 16.152], [8.628, 5.247, 23.699], [0.4, 5.209, 18.283], [5.76, 1.767, 17.707], [7.194, 1.734, 19.456], [4.509, 3.531, 18.111], [2.091, 6.982, 23.339], [0.676, 1.734, 18.389], [1.89, 8.402, 19.754], [4.751, 1.74, 22.238], [9.721, 8.846, 20.012], [6.189, 1.745, 23.761], [9.709, 1.678, 20.1], [4.445, 8.734, 20.022], [4.759, 8.734, 22.236], [3.029, 3.058, 16.277], [5.867, 10.489, 21.952], [1.808, 3.177, 14.502], [2.092, 3.486, 23.337], [5.873, 6.985, 21.937], [4.522, 5.206, 20.114], [1.532, 1.646, 16.509], [10.122, 4.342, 13.529], [9.858, 7.196, 15.621], [0.338, 0.3, 14.36], [0.683, 1.873, 14.99], [8.456, 3.537, 16.331], [5.063, 9.054, 16.297], [2.638, 9.725, 14.824], [7.218, 1.713, 16.291], [9.571, 2.011, 15.671], [9.724, 3.345, 18.182], [8.528, 0.131, 16.223], [8.854, 8.215, 12.484], [5.078, 8.962, 10.8], [1.318, 4.736, 13.686], [0.57, 8.842, 18.382], [7.249, 10.147, 17.755], [8.536, 8.793, 15.511], [3.481, 7.391, 15.234], [1.892, 6.601, 17.458], [0.65, 8.792, 16.242], [4.113, 10.12, 11.991], [2.235, 9.57, 11.676]]}, "structure_after_r2SCAN": {"cell_angstrom": [10.5, 10.5, 29.0], "elements": "Si Si Si O Si O Si O O O O Si Si Si Si O O Si O Si Si O O Si O Si O O Si O O Si O Si O Si Si O Si Si Si O O O O O O O O Si O O O O Si O O O O O O O O O O O O O O O O O O Hf Hf O O O O O O O O O Hf O O O O O O O O Hf O O O Hf O Hf O O Hf O Hf Hf Hf O O O Hf O O Hf Hf O O Hf O O Hf Hf O O O Hf Hf O O Hf Hf O Hf O O O O Hf Hf O O Hf O O O O Zr O Al Zr O O O O O Zr Zr O Al Zr O O O O O Zr O", "tags": "10111100011101110101110110100110100001000111000001010100100100000101011121111211211122212221211122121122112222222211222211212111121121211212122111111111111111111111111", "positions_angstrom": [[3.439, 5.639, 11.236], [4.583, 10.281, 6.149], [5.66, 7.565, 11.094], [8.749, 0.827, 9.814], [9.362, 1.003, 11.298], [8.599, 4.027, 9.994], [7.96, 3.932, 8.535], [3.571, 0.845, 5.391], [2.392, 4.998, 7.653], [3.484, 5.301, 15.959], [5.998, 6.798, 9.718], [4.045, 9.209, 14.992], [2.43, 1.911, 5.908], [1.482, 10.338, 10.406], [4.908, 2.848, 10.578], [2.796, 0.599, 9.745], [4.439, 0.126, 7.752], [2.557, 6.606, 15.897], [9.932, 1.533, 7.407], [8.616, 5.218, 13.573], [7.906, 3.56, 11.343], [4.576, 6.63, 11.877], [4.771, 2.489, 8.93], [1.036, 9.727, 14.638], [6.462, 3.031, 10.927], [3.667, 1.329, 8.554], [3.087, 6.309, 9.793], [2.744, 3.464, 5.48], [8.448, 7.494, 6.706], [7.135, 9.14, 19.809], [0.727, 9.307, 9.39], [3.612, 7.319, 6.436], [2.226, 5.443, 12.273], [7.721, 10.218, 5.968], [0.664, 5.128, 5.787], [2.115, 6.365, 8.485], [6.062, 6.389, 8.175], [7.805, 4.894, 12.233], [2.249, 4.91, 6.028], [8.604, 1.15, 8.261], [9.87, 1.815, 5.804], [4.09, 4.181, 10.908], [9.543, 7.851, 10.709], [7.65, 4.671, 14.741], [9.361, 3.34, 5.466], [0.924, 1.578, 5.339], [7.606, 2.42, 8.076], [9.434, 7.773, 7.984], [8.337, 8.736, 5.666], [10.333, 7.916, 9.301], [4.711, 6.505, 7.314], [4.458, 1.623, 11.535], [7.852, 10.403, 7.58], [6.98, 7.843, 11.986], [9.651, 4.77, 6.21], [9.295, 4.494, 7.782], [0.696, 6.564, 9.188], [6.132, 10.405, 5.622], [3.072, 6.178, 5.38], [6.98, 7.324, 17.974], [4.128, 8.732, 5.85], [7.008, 7.414, 7.4], [8.808, 6.131, 5.876], [6.715, 4.896, 8.164], [2.352, 7.602, 7.446], [8.83, 10.327, 12.252], [8.712, 0.802, 5.224], [0.211, 8.566, 13.828], [2.51, 1.845, 7.535], [0.465, 0.954, 11.026], [8.823, 6.818, 13.874], [1.265, 6.289, 14.931], [8.577, 2.151, 23.655], [3.119, 7.287, 19.592], [8.268, 10.864, 19.553], [4.481, 7.294, 18.105], [1.763, 10.841, 18.352], [8.547, 3.901, 21.701], [1.772, 3.968, 17.922], [8.835, 2.388, 11.98], [0.892, 9.137, 23.729], [4.76, 0.495, 18.306], [7.062, 4.181, 17.802], [1.901, 5.668, 19.74], [4.702, 5.639, 22.185], [8.581, 9.143, 23.665], [8.544, 10.89, 21.709], [4.821, 9.505, 13.611], [5.821, 3.892, 21.889], [3.331, 2.143, 23.667], [8.55, 7.401, 21.7], [4.403, 2.215, 20.109], [0.577, 7.395, 21.9], [3.122, 3.909, 19.626], [9.706, 0.502, 17.904], [9.691, 5.662, 19.929], [3.333, 9.134, 23.655], [7.291, 7.392, 23.282], [1.936, 2.261, 19.845], [9.957, 5.647, 22.186], [7.168, 5.631, 19.89], [9.691, 5.597, 16.433], [7.286, 3.896, 23.281], [3.298, 7.372, 21.707], [8.304, 7.451, 19.536], [3.294, 0.492, 19.65], [9.957, 9.142, 22.198], [3.292, 10.896, 21.71], [3.292, 3.883, 21.702], [3.331, 5.63, 23.661], [9.958, 2.144, 22.194], [0.89, 2.145, 23.724], [0.888, 5.645, 23.719], [7.289, 10.894, 23.289], [5.662, 9.082, 18.144], [9.805, 7.524, 18.022], [0.569, 3.894, 21.903], [2.042, 10.89, 23.299], [6.142, 9.14, 23.713], [0.57, 10.892, 21.915], [8.275, 3.812, 19.633], [5.771, 5.696, 18.444], [6.136, 5.643, 23.711], [4.525, 2.229, 16.101], [8.578, 5.651, 23.652], [0.368, 5.582, 18.244], [5.736, 2.162, 17.664], [7.174, 2.119, 19.401], [4.488, 3.898, 18.072], [2.041, 7.386, 23.292], [0.65, 2.111, 18.343], [1.825, 8.744, 19.682], [4.7, 2.144, 22.191], [9.683, 9.247, 19.966], [6.138, 2.149, 23.714], [9.676, 2.072, 20.056], [4.391, 9.123, 19.979], [4.709, 9.138, 22.189], [3.018, 3.402, 16.222], [5.816, 10.893, 21.905], [1.806, 3.474, 14.463], [2.041, 3.89, 23.29], [5.823, 7.389, 21.89], [4.486, 5.596, 20.064], [1.534, 1.979, 16.476], [10.089, 4.587, 13.526], [9.843, 7.534, 15.569], [0.331, 0.623, 14.288], [0.682, 2.175, 14.953], [8.453, 3.873, 16.293], [4.989, 9.432, 16.271], [2.628, 10.05, 14.709], [7.223, 2.075, 16.295], [9.582, 2.333, 15.663], [9.701, 3.727, 18.147], [8.503, 0.47, 16.17], [8.813, 8.375, 12.406], [5.029, 9.022, 10.733], [1.287, 5.002, 13.644], [0.526, 9.227, 18.315], [7.25, 10.47, 17.706], [8.528, 9.099, 15.52], [3.436, 7.726, 15.198], [1.849, 6.93, 17.383], [0.658, 9.142, 16.177], [4.071, 10.215, 11.909], [2.18, 9.618, 11.676]]}, "run_times": ["melt and quench of 2 cells with the learned potential PET-MAD, 64 runs (167 atoms): 2,811 to 7,148 s each on 4 vCPUs (AMD EPYC, Intel Xeon).", "r²SCAN relaxation, 128 runs (167 atoms): 130 to 963 s each on 16 vCPUs (AMD EPYC, Intel Xeon).", "HSE06 single point, 4 runs (167 atoms): 444 to 1,041 s each on 16 vCPUs (AMD EPYC, Intel Xeon)."]}